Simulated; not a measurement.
{"formula": "Nb2IrAu", "space_group": "P4/mmm", "property": "Mössbauer parameters", "of": {"nucleus": "193Ir"}, "method": {"name": "r²SCAN", "program": "dft", "known_error": "These runs use's own PAW data, which differ from the ground state's."}, "notes": ["Spin–orbit coupling is left out, which can move the gradients at and beside Ir and Au. In our tests it moved some heavy elements' by next to nothing, and Bi's in Bi₂Se₃ by over half."], "values": {"sites": {"Ir": {"isomer_shift_mm_per_s": 1.21, "quadrupole_splitting_mm_per_s": 0.04, "Vzz_1e21_V_per_m2": 0.26, "asymmetry": 0, "Vzz_axis": "along c"}}}, "structure": {"cell": {"a": 2.838, "c": 8.241}, "sites": [["Nb", "2g", 0, 0, 0.2329], ["Ir", "1c", 0.5, 0.5, 0], ["Au", "1d", 0.5, 0.5, 0.5]], "relaxed_in": "r²SCAN", "starting_structure": "a calculated one from the Alexandria database"}, "ground_state": {"method": "r²SCAN", "program": "dft", "energy_above_hull_meV_per_atom": 8, "magnetic_order": "none"}, "notes_on_the_results": {"notes": ["The parameters are for atoms at rest. Velocities are for the γ ray of 73 keV. The splitting has the sign of eQVzz, for the ground level's tabulated quadrupole moment Q of +751 mb (Stone, IAEA, INDC(NDS)-0833, 2021).", "By Löwdin's projections in the DFT code, Ir's d orbitals hold 7.84 electrons, and dxy + dx²−y² − (dxz + dyz)/2 − dz² is +0.06, with z along the axis of Vzz. These counts move charge from anions to cations, so they compare only between sites with like neighbours, and to about 0.03 electron. A positive imbalance makes Vzz more positive, but uneven p orbitals, which aren't counted, often outweigh it.", "The isomer shift is against Ir metal, from the density at the nucleus by a straight line that is fitted to the measured shifts of 7 sites. So few sites make the known error itself unsure, and five of them are complex ions, which we calculated in salts of our own choice."]}, "run_times": {"this_property": ["r²SCAN single point with electric field gradients (4 atoms, 15,138 k-points): 74 s on 4 vCPUs (Intel Xeon).", "r²SCAN single point with electric field gradients on a coarser k-mesh as a check (4 atoms, 5,600 k-points): 35 s on 4 vCPUs (Intel Xeon).", "r²SCAN single point (4 atoms, 3,240 k-points): 21 s on 4 vCPUs (AMD EPYC).", "Together these used 8.7 vCPU-minutes."]}}